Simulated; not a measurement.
{"formula": "CaPdZnSi2", "space_group": "I-4m2", "property": "orbital make-up of the electronic states", "method": {"name": "r²SCAN, with Löwdin's projections of the states", "program": "our DFT code", "known_error": "In our tests on 61 crystals, our DFT code and VASP agreed within 0.05 eV on a centre and 1 point on a share nine times in ten, but another choice of orbitals often changes a share by 10 to 60% of itself, and typically moves a centre by 0.1 eV, or by 0.3 for an early metal's d and 0.7 for a metal's p."}, "notes": ["Our DFT code projects the states on free atoms' orbitals, made orthogonal by Löwdin's method, and our own script averages over energy, so counts and shares are approximate.", "A shell's centre is the mean energy of the middle 80% of its filled states, over all its element's atoms, and its marks are the means around their 10% and 90% points. Its count includes its share of the bonds, so a formally empty shell has one too.", "In our tests against measurement (in arXiv:1505.05245 and arXiv:2007.11150), r²SCAN put the d states of Zn and Cd 1.6 to 3.2 eV too high.", "Energies are from the Fermi level, and states are counted down to −12 eV, or −17 for Zn 3d and Si 3p. A shell may have gaps between its marks, so its centre is a mean and needn't be a level. Weight in a distant band can pull a mark far out, and the centre too.", "Densities of states are of both spins, and are converged to about 5%, except beside narrow peaks and in dips. Those at the Fermi level are averaged over about 0.1 eV, so beside a steep edge they take in its tail.", "The rest of the states lies in shells that aren't named, such as most elements' outer s, or in no orbital, as between the atoms. Most metals' empty p shells aren't projected on, so their neighbours' counts and shares take in part of that weight.", "The empty d shell of Ca is projected on for the shares, and not for the counts.", "The d shell of Ca is wide enough to take in part of the neighbours' states, so its weight at the Fermi level can be too high."], "structure": {"cell": {"a": 4.109, "c": 10.266}, "sites": [["Ca", "2a", 0, 0, 0], ["Pd", "2c", 0, 0.5, 0.25], ["Zn", "2d", 0, 0.5, 0.75], ["Si", "4e", 0, 0, 0.3859]], "relaxed_in": "r²SCAN", "starting_structure": "a calculated one from the Open Quantum Materials Database"}, "values": {"filled_shells": {"Pd 4d": {"electrons_per_atom": 9.4, "centre_eV": -3.71, "lower_mark_eV": -5.2, "upper_mark_eV": -1.7}, "Zn 3d": {"electrons_per_atom": 9.9, "centre_eV": -7.71, "lower_mark_eV": -8.1, "upper_mark_eV": -7.2}, "Si 3p": {"electrons_per_atom": 3.5, "centre_eV": -3.23, "lower_mark_eV": -6.9, "upper_mark_eV": -0.7}}, "states_at_the_fermi_level_per_eV_per_atom": 0.27, "mean_states_per_eV_per_atom_in_ranges_from_the_fermi_level": {"−1.5 to 0 eV": 0.43, "−0.3 to 0 eV": 0.29, "0 to 0.3 eV": 0.26, "0 to 1.5 eV": 0.21}, "shares_at_the_fermi_level_percent": {"Si 3p": 49, "Ca 3d": 18, "Pd 4d": 16, "Zn 3d": 1, "the rest": 16}, "states_at_the_fermi_level_per_eV_per_atom_of_its_element": {"Ca 3d": 0.23, "Pd 4d": 0.22, "Zn 3d": 0.015, "Si 3p": 0.32}}, "ground_state": {"method": "r²SCAN", "program": "our DFT code", "energy_above_hull_meV_per_atom": 0, "magnetic_order": "none"}, "notes_on_the_results": {"notes": ["Within 1.5 eV of the Fermi level the density of states, per eV and atom and averaged over about 0.1 eV, is highest (0.51) at −1.05 eV. It stays above half of that from −2.83 to +0.23 eV, which reaches beyond those 1.5 eV. Within 1.5 eV of the Fermi level it is lowest (0.15) at the upper end of that range."]}, "run_times": {"this_property": ["Our DFT code, r²SCAN single point with density of states, 2 runs (5 atoms, 9×9×9 k-mesh, 17×17×17 k-mesh for the density of states): 40 to 48 s each on 4 vCPUs (AMD EPYC).", "Of these, the runs added for the analysis of the shells (methods run: r²SCAN) used 3.2 vCPU-minutes.", "Of these, the runs added for the analysis of the Fermi level (methods run: r²SCAN) used 2.7 vCPU-minutes.", "A calculation may also rest on runs that weren't added for it."]}}